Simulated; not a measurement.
{"formula": "MgSe", "space_group": "R-3m", "property": "spin–orbit splittings at the band edges", "method": {"name": "r²SCAN with spin–orbit coupling", "program": "dft", "known_error": "In our tests on 11 semiconductors with no atom heavier than tellurium, r²SCAN's split-off energies were typically 5% under the measured ones (in Carrier and Wei, arXiv:cond-mat/0403409), while its gaps are usually too narrow, and its spin splittings have had only one test against measurement (Sakano et al., arXiv:1205.3005)."}, "notes": ["The bands, and so the gap, were made self-consistent with spin–orbit coupling, with no atom moved.", "The crystal has an inversion, which with time reversal keeps every level twofold, so no band's spins are split.", "Coordinates of k are in the reciprocal axes of the conventional cell.", "The remaining notes are on the crystal's structure and ground state.", "The gap in r²SCAN+rVV10 is typically 20 to 30% too narrow, by our tests."], "structure": {"cell": {"a": 4.323, "c": 21.577}, "sites": [["Mg", "6c", 0, 0, 0.2168], ["Se", "6c", 0, 0, 0.0923]], "relaxed_in": "r²SCAN+rVV10", "starting_structure": "a calculated one from the Alexandria database"}, "values": {"r²SCAN_gap_without_the_coupling_eV": 2.99, "r²SCAN_gap_with_the_coupling_eV": 2.98, "valence_top_at": "near k = (0.1, 0.11, 0.01)", "conduction_bottom_at": "Γ", "valence_spin_splitting_meV": 0, "valence_spin_splitting_coefficient_α_eV_Å": 0, "conduction_spin_splitting_meV": 0, "conduction_spin_splitting_coefficient_α_eV_Å": 0}, "measured": ["Measured on MgSe (zincblende, F-43m): band gap 4.0 eV.", "Measured on MgSe (zinc blende, F-43m): band gap 4.05 eV (300 K)."], "ground_state": {"method": "r²SCAN+rVV10", "program": "dft", "energy_above_hull_meV_per_atom": 146, "magnetic_order": "none"}, "notes_on_the_results": {"notes": ["Without the coupling, neither edge is a threefold level that lies clear of the other bands, so no split-off energy is given.", "The remaining notes are on the crystal's structure and ground state.", "The crystal lies 146 meV per atom above another structure of this formula, a measured one (COD 9008673) in space group Fm-3m."]}, "run_times": {"this_property": ["r²SCAN single point, 2 runs (4 atoms): 4 s (108 k-points) and 7 s (392 k-points) on 4 vCPUs (AMD EPYC).", "r²SCAN single point with band energies, 2 runs (4 atoms, 108 k-points): 4 s (bands at 11 k-points) and 6 s (bands at 69 k-points) on 4 vCPUs (AMD EPYC).", "r²SCAN+SOC single point with band energies (4 atoms, 108 k-points, with a search for the band edges over many further k-points): 5 s on 16 vCPUs (AMD EPYC).", "Together these used 2.7 vCPU-minutes."]}}